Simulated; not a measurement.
{"formula": "NbCuSi", "space_group": "P4/nmm", "property": "relaxed structure and formation energy", "method": {"name": "r²SCAN", "program": "dft", "known_error": "On alloys and other crystals with few anions or none in our tests, it missed measured formation enthalpies by 0.05 eV per atom and volumes by 1.5% on average. Its competing phases and elements may have used one too. Put on one zero, their energies agreed within 0.13 meV per atom in nine of ten, but about one magnetic run in fifty ended in another state."}, "notes": ["A learned potential took the relaxation's first steps, and DFT finished it. No distortion of lower symmetry was looked for, except any that an order of spins or orbitals brings, so the crystal may be unstable against one.", "The hull is built from a list of measured and predicted phases of these elements, in the same method. Most of those were relaxed by a learned potential and then loosely by DFT, which in a few left the potential's cell as it was.", "In our tests the cohesive energies of 22 transition metals missed by 0.4 eV per atom on average, and a compound carries its elements' errors in proportion.", "The states at the Fermi level are averaged over about 0.1 eV.", "The formation energy is relative to bcc Nb, fcc Cu and diamond Si.", "Our list of phases has no other structure of this formula, so none was compared."], "values": {"formation_energy_eV_per_atom": -0.526, "energy_above_hull_meV_per_atom": 0, "cohesive_energy_eV_per_atom": 5.52, "band_gap_eV": 0.0, "states_at_fermi_level_per_eV_per_atom": 0.15, "unenhanced_sommerfeld_coefficient_mJ_per_K2_per_mol_of_atoms": 0.35, "density_g_per_cm3": 7.33, "volume_Å3_per_atom": 13.93, "magnetic_order": "none", "dimensions_of_bonding": 3, "is_polar": false, "nearest_neighbours_Å": {"Cu–Si": 2.38, "Nb–Si": 2.62}, "neighbours": {"Nb": "5 Si (1 at 2.62 and 4 at 2.64 Å), 4 Cu at 2.98 Å and 8 Nb (4 at 3.10 and 4 at 3.56 Å)", "Cu": "4 Si at 2.38 Å, 4 Cu at 2.52 Å and 4 Nb at 2.98 Å [cuboctahedron]", "Si": "4 Cu at 2.38 Å and 5 Nb (1 at 2.62 and 4 at 2.64 Å)"}, "shortest_distances_of_other_pairs_Å": {"Si–Si": 3.56}, "lowest_mixture_of_other_formulas": [{"formula": "Nb5Cu4Si4", "space_group": "I4/m", "share_of_atoms": 0.754, "formation_energy_eV_per_atom": -0.544, "structure_is_from": "the Materials Project"}, {"formula": "NbCuSi2", "space_group": "P4/nmm", "share_of_atoms": 0.174, "formation_energy_eV_per_atom": -0.454, "structure_is_from": "Alexandria"}, {"formula": "Cu4Si", "space_group": "P2_13", "share_of_atoms": 0.072, "formation_energy_eV_per_atom": -0.081, "structure_is_from": "our own calculations"}], "energy_above_that_mixture_meV_per_atom": -31}, "structure": {"origin_choice": 2, "cell": {"a": 3.561, "c": 6.589}, "sites": [["Nb", "2c", 0.25, 0.25, 0.3625], ["Cu", "2a", 0.75, 0.25, 0], ["Si", "2c", 0.25, 0.25, 0.7597]], "relaxed_in": "r²SCAN", "before_relaxation": {"source": "a calculated one from the Open Quantum Materials Database", "space_group": "P4/nmm", "origin_choice": 2, "cell": {"a": 3.57, "c": 6.652}, "sites": [["Nb", "2c", 0.25, 0.25, 0.3632], ["Cu", "2a", 0.75, 0.25, 0], ["Si", "2c", 0.25, 0.25, 0.7575]]}}, "notes_on_the_results": {"notes": ["The relaxed crystal is itself among the listed phases, one from OQMD.", "No lower state came from starting with parallel spins.", "It has no gap, as the valence and conduction bands overlap, by at least 0.48 eV."]}, "run_times": {"relaxation_and_ground_state": ["The learned potential PET-MAD, first guess at the structure, which DFT may not use (6 atoms): 21 s on 4 vCPUs (AMD EPYC).", "r²SCAN single point, 5 runs (6 atoms): from 6 s (100 k-points, spin-polarised) to 9 s (980 k-points) on 4 vCPUs (AMD EPYC), summing to 36 s.", "r²SCAN relaxation (6 atoms, 432 k-points, 5 steps): 11 s on 4 vCPUs (AMD EPYC).", "r²SCAN single point with band energies, 3 runs (6 atoms, 512 k-points): from 6 s (bands at 10 k-points) to 13 s (bands at 233 k-points) on 4 vCPUs (AMD EPYC), summing to 26 s.", "r²SCAN single point with band energies (6 atoms, 512 k-points, bands at 740 k-points): 11 s on 16 vCPUs (AMD EPYC).", "Together these used 9.2 vCPU-minutes."]}}